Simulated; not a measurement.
{"formula": "K2CrO4", "space_group": "Pnma", "property": "spin–orbit splittings at the band edges", "method": {"name": "r²SCAN with spin–orbit coupling", "program": "dft", "known_error": "In our tests on 11 semiconductors with no atom heavier than tellurium, r²SCAN's split-off energies were typically 5% under the measured ones (in Carrier and Wei, arXiv:cond-mat/0403409), while its gaps are usually too narrow, and its spin splittings have had only one test against measurement (Sakano et al., arXiv:1205.3005)."}, "notes": ["The bands, and so the gap, were made self-consistent with spin–orbit coupling, with no atom moved.", "The crystal has an inversion, which with time reversal keeps every level twofold, so no band's spins are split.", "The remaining notes are on the crystal's structure and ground state.", "In a chromate or an alkali metal's vanadate, the gap in r²SCAN can be too wide, as four were by 15 to 23% in our tests."], "structure": {"cell": {"a": 7.632, "b": 5.857, "c": 10.349}, "sites": [["K", "4c", 0.0125, 0.25, 0.1978], ["K", "4c", 0.3363, 0.25, 0.9157], ["Cr", "4c", 0.2713, 0.25, 0.5782], ["O", "4c", 0.1996, 0.25, 0.4282], ["O", "4c", 0.4856, 0.25, 0.581], ["O", "8d", 0.1962, 0.0214, 0.6513]], "relaxed_in": "r²SCAN", "starting_structure": "a measured one from the Crystallography Open Database"}, "values": {"r²SCAN_gap_without_the_coupling_eV": 3.34, "r²SCAN_gap_with_the_coupling_eV": 3.34, "valence_top_at": "Γ", "conduction_bottom_at": "Γ", "valence_spin_splitting_meV": 0, "valence_spin_splitting_coefficient_α_eV_Å": 0, "conduction_spin_splitting_meV": 0, "conduction_spin_splitting_coefficient_α_eV_Å": 0}, "ground_state": {"method": "r²SCAN", "program": "dft", "energy_above_hull_meV_per_atom": 0, "magnetic_order": "none"}, "notes_on_the_results": {"notes": ["Without the coupling, neither edge is a threefold level that lies clear of the other bands, so no split-off energy is given."]}, "run_times": {"this_property": ["r²SCAN+SOC single point with band energies (28 atoms, 24 k-points, with a search for the band edges): 12 min on 16 vCPUs (Intel Xeon)."]}}